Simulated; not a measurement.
{"formula": "Sr2CaPd8Pt", "space_group": "R-3m", "property": "orbital make-up of the electronic states", "method": {"name": "r²SCAN, with Löwdin's projections of the states", "program": "our DFT code", "known_error": "In our tests on 61 crystals, our DFT code and VASP agreed within 0.05 eV on a centre and 1 point on a share nine times in ten, but another choice of orbitals often changes a share by 10 to 60% of itself, and typically moves a centre by 0.1 eV, or by 0.3 for an early metal's d and 0.7 for a metal's p."}, "notes": ["Our DFT code projects the states on free atoms' orbitals, made orthogonal by Löwdin's method, and our own script averages over energy, so counts and shares are approximate.", "A shell's centre is the mean energy of the middle 80% of its filled states, over all its element's atoms, and its marks are the means around their 10% and 90% points. Its count includes its share of the bonds, so a formally empty shell has one too.", "Energies are from the Fermi level, and states are counted down to −12 eV. A shell may have gaps between its marks, so its centre is a mean and needn't be a level. Weight in a distant band can pull a mark far out, and the centre too.", "Densities of states are of both spins, and are converged to about 5%, except beside narrow peaks and in dips. Those at the Fermi level are averaged over about 0.1 eV, so beside a steep edge they take in its tail.", "The rest of the states lies in shells that aren't named, such as most elements' outer s, or in no orbital, as between the atoms. Most metals' empty p shells aren't projected on, so their neighbours' counts and shares take in part of that weight.", "The empty d shells of Sr and Ca are projected on for the shares, and not for the counts.", "The d shells of Sr and Ca are wide enough to take in part of the neighbours' states, so their weight at the Fermi level can be too high.", "These states are calculated without spin–orbit coupling, which would split Pt 5d."], "values": {"filled_shells": {"Pd 4d": {"electrons_per_atom": 9.4, "centre_eV": -2.52, "lower_mark_eV": -4.2, "upper_mark_eV": -0.9}, "Pt 5d": {"electrons_per_atom": 9.2, "centre_eV": -2.87, "lower_mark_eV": -4.4, "upper_mark_eV": -1.1}}, "states_at_the_fermi_level_per_eV_per_atom": 0.73, "mean_states_per_eV_per_atom_in_ranges_from_the_fermi_level": {"−1.5 to 0 eV": 1.23, "−0.3 to 0 eV": 0.65, "0 to 0.3 eV": 0.55, "0 to 1.5 eV": 0.34}, "shares_at_the_fermi_level_percent": {"Pd 4d": 76, "Pt 5d": 11, "Sr 4d": 3, "Ca 3d": 2, "the rest": 9}, "states_at_the_fermi_level_per_eV_per_atom_of_its_element": {"Sr 4d": 0.13, "Ca 3d": 0.13, "Pd 4d": 0.83, "Pt 5d": 0.97}}, "structure": {"cell": {"a": 5.413, "c": 26.94}, "sites": [["Sr", "6c", 0, 0, 0.1397], ["Ca", "3a", 0, 0, 0], ["Pd", "6c", 0, 0, 0.3323], ["Pd", "18h", 0.1664, 0.8336, 0.2504], ["Pt", "3b", 0, 0, 0.5]], "relaxed_in": "r²SCAN", "starting_structure": "a calculated one from the Open Quantum Materials Database"}, "ground_state": {"method": "r²SCAN", "program": "our DFT code", "energy_above_hull_meV_per_atom": 30, "magnetic_order": "none"}, "notes_on_the_results": {"notes": ["Within 1.5 eV of the Fermi level the density of states, per eV and atom and averaged over about 0.1 eV, is highest (2.29) at the lower end of that range. Within 1.5 eV of the Fermi level it is lowest (0.23) at +1.05 eV."]}, "run_times": {"this_property": ["Our DFT code, r²SCAN single point with density of states, 2 runs (12 atoms, 8×8×8 k-mesh, 14×14×14 k-mesh for the density of states): 44 to 57 s each on 16 vCPUs (AMD EPYC).", "Of these, the runs added for the analysis of the shells (methods run: r²SCAN) used 12 vCPU-minutes.", "Of these, the runs added for the analysis of the Fermi level (methods run: r²SCAN) used 15 vCPU-minutes.", "A calculation may also rest on runs that weren't added for it."]}}